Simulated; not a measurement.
{"formula": "Zr2Co2Ge", "space_group": "C2/c", "property": "plasma frequency and Fermi velocity", "method": {"name": "r²SCAN", "program": "The DFT code and BoltzTraP2 26.3.1", "known_error": "In our tests on 28 metals, its plasma frequencies missed the measured ones by 13% in the median and were mostly too high, most of all in the magnets Fe and FeSn, at 1.7 and 2.6 times the measured."}, "notes": ["BoltzTraP2 interpolated the bands from 1368 irreducible k-points. The sums over the Fermi surface are at 300 K, without spin–orbit coupling. The plasma frequency is Drude's, unscreened. All electrons are taken to have one mean free path λ, which isn't calculated. Correlations that make electrons heavier are left out.", "These are the figures of the magnetic order that is given, and can change much with that order.", "The remaining notes are on the crystal's structure and ground state.", "r²SCAN puts the magnetic metals Cr, Fe and Co too low in energy beside many of their compounds, so one that has been made can seem unstable, most of all where that element is among its competing phases."], "caution": "The crystal's structure or ground state is in some doubt; see the notes after the results.", "structure": {"cell": {"a": 8.863, "b": 5.049, "c": 7.26, "beta": 103.75}, "sites": [["Zr", "8f", 0.1452, 0.1482, 0.1466], ["Co", "8f", 0.1419, 0.3594, 0.5034], ["Ge", "4e", 0, 0.6567, 0.25]], "relaxed_in": "r²SCAN", "starting_structure": "a calculated one from the Alexandria database"}, "values": {"plasma_frequency_eV": 2.23, "rms_fermi_velocity_1e5_m_per_s": 1.97, "resistivity_times_mean_free_path_1e-16_ohm_m2": 21.2, "lowest_plasma_frequency_eV": 1.97, "highest_plasma_frequency_eV": 2.59, "resistivity_times_mean_free_path_along_best_axis_1e-16_ohm_m2": 16.9, "resistivity_times_mean_free_path_along_worst_axis_1e-16_ohm_m2": 25.5}, "ground_state": {"method": "r²SCAN", "program": "dft", "energy_above_hull_meV_per_atom": 111, "magnetic_order": "antiferromagnetic"}, "notes_on_the_results": {"notes": ["The plasma frequency is 2.59 eV along b, 2.07 at 18° from a and 1.97 at 18° from the normal to the ab plane, with a root mean square of 2.23. On their own k-mesh, these sums have 0.77 states per eV and atom at the Fermi level.", "The resistivity times λ is 16.9 × 10⁻¹⁶ Ω m² along b, 23.3 at 10° from [10−1] and 25.5 at 21° from [101], with a harmonic mean of 21.2.", "The remaining notes are on the crystal's structure and ground state.", "DFT often gives a metal weak moments that the real one lacks, so this one's may not be real."]}, "run_times": {"this_property": ["r²SCAN single point with band energies, 11 runs (20 atoms, 288 k-points, spin-polarised): from 76 s (bands at 74 k-points) to 3.1 min (bands at 320 k-points) on 16 vCPUs (AMD EPYC), summing to 24 min.", "BoltzTraP2, band interpolation and Boltzmann transport, 4 runs (20 atoms): from 8 s (24 bands, 74 irreducible k-points) to 21 s (26 bands, 1,368 irreducible k-points) on 4 vCPUs (Intel Xeon), summing to 46 s.", "Together these used 6.3 vCPU-hours."]}}